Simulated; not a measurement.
{"formula": "Cu3GeO4", "space_group": "I-42m", "property": "electric field gradients and quadrupole couplings", "method": {"name": "r²SCAN+U (U = 3 eV on Cu)", "program": "dft", "known_error": "In our tests on 74 crystals, none a known magnet or with a U, 83 quadrupole couplings lay typically 10% from the measured ones, but small ones can be far off, and in four salts with nearly degenerate d orbitals Fe's Mössbauer splittings were mostly 1.6 to 3 times too large."}, "notes": ["The gradients are for atoms at rest. Vzz is the tensor's principal value of largest size. A coupling is the size of eQVzz/h, for the isotope's tabulated quadrupole moment Q (Stone, IAEA, INDC(NDS)-0833, 2021). A site's number counts its element's sites in the structure's order.", "The gradients are those of the magnetic state, whose order, uneven filling of the orbitals or slight distortion can give a site a gradient or an asymmetry that the structure's symmetry forbids. Where it makes a site's atoms differ, the largest is given. An NQR line leaves out the hyperfine field of that order, which would split it.", "The remaining notes are on the crystal's structure and ground state.", "r²SCAN+U can choose the wrong magnetic order, or give one to a crystal that really has none."], "caution": "Some of these results are doubtful; see the notes after them.", "values": {"sites": {"Cu1": {"Vzz_1e21_V_per_m2": -14.4, "asymmetry": 0.0, "Vzz_axis": "along c", "isotope": "63Cu", "quadrupole_coupling_size_MHz": 76.4, "highest_NQR_line_MHz": 38.2}, "Cu2": {"Vzz_1e21_V_per_m2": -2.18, "asymmetry": 0.0, "Vzz_axis": "along c", "isotope": "63Cu", "quadrupole_coupling_size_MHz": 11.6, "highest_NQR_line_MHz": 5.79}, "Ge": {"Vzz_1e21_V_per_m2": 2.18, "asymmetry": 0.0, "isotope": "73Ge", "quadrupole_coupling_size_MHz": 10.4, "highest_NQR_line_MHz": 1.73}, "O": {"Vzz_1e21_V_per_m2": 6.69, "asymmetry": 0.65, "isotope": "17O", "quadrupole_coupling_size_MHz": 4.14, "highest_NQR_line_MHz": 1.16}}}, "structure": {"cell": {"a": 4.534, "c": 9.146}, "sites": [["Cu", "2a", 0, 0, 0], ["Cu", "4d", 0, 0.5, 0.25], ["Ge", "2b", 0, 0, 0.5], ["O", "8i", 0.2282, 0.2282, 0.3926]], "relaxed_in": "r²SCAN+U (U = 3 eV on Cu)", "starting_structure": "a guess, made by putting other elements into a known structure and scaling its cell"}, "ground_state": {"method": "r²SCAN+U", "program": "dft", "energy_above_hull_meV_per_atom": 107, "magnetic_order": "ferromagnetic", "kind_of_order_is_decided_in_this_method": false}, "notes_on_the_results": {"notes": ["By Löwdin's projections, Cu1's d orbitals hold 9.45 electrons, and dxy + dx²−y² − (dxz + dyz)/2 − dz² is −0.48, with z along the axis of Vzz; Cu2's d orbitals hold 9.81 electrons, and dxy + dx²−y² − (dxz + dyz)/2 − dz² is +0.02, with z along the axis of Vzz. These counts move charge from anions to cations, so they compare only between sites with like neighbours, and to about 0.03 electron. A positive imbalance makes Vzz more positive, but uneven p orbitals, which aren't counted, often outweigh it.", "At Ge and O, a coarser mesh of k-points may change the gradient by up to a quarter, or by 0.04 × 10²¹ V/m² where it is small.", "The remaining notes are on the crystal's structure and ground state.", "The magnetic order is undecided, since the lowest states are too close to rank with confidence.", "The gap depends on the order: in r²SCAN+U and on the same k-points, another state, with opposed spins and no net moment, has a gap of 0.23 eV.", "The electrons with a U may settle in several states, and this is the lowest that a search found in this cell.", "The crystal comes out as a metal with its U, which suits insulators: a U favours moments, and an order of charges or orbitals that would open a gap can be missed."]}, "run_times": {"this_property": ["r²SCAN+U single point with electric field gradients, 2 runs (8 atoms, spin-polarised): 44 s (2,025 k-points) and 72 s (4,500 k-points) on 16 vCPUs (AMD EPYC).", "r²SCAN+U single point (8 atoms, 1,024 k-points, spin-polarised): 98 s on 4 vCPUs (AMD EPYC).", "Together these used 37 vCPU-minutes."]}}